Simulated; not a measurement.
{"formula": "Pr2Ge2O7", "space_group": "P1", "property": "refractive index and optical absorption", "method": {"name": "r²SCAN by independent particles, moved to HSE06's gap, without excitons, local fields, phonons or spin–orbit coupling", "program": "our DFT code", "known_error": "We have no test with 4f electrons held in the core, and in our tests on 54 other crystals with direct gaps over 1.2 eV, it missed the refractive index measured below the gap by 3% on average."}, "notes": ["The 4f electrons of Pr are held in the core, so every transition from or to them is missing, and the real crystal can absorb light below these onsets.", "The remaining notes are on the crystal's structure and ground state.", "Pr is calculated as trivalent, with its 4f electrons held in the core, so their moment and levels are left out. Its PAW file is pslibrary's, regenerated with an added f projector that was set by agreement with VASP.", "Pr's filled 4f level can really lie above the anions' bands, and narrow the gap greatly.", "The gap in r²SCAN is usually too narrow, unless a real 4f level lies inside it."], "caution": "The crystal's structure or ground state is in some doubt; see the notes after the results.", "values": {"refractive_index_at_long_wavelengths": 1.86, "electronic_permittivity": 3.45, "refractive_index_at_589_nm": 1.88, "refractive_index_at_589_nm_by_polarisation": {"at 49° from b": 1.87, "at 40° from c": 1.87, "at 38° from a": 1.91}, "birefringence_at_long_wavelengths": 0.033, "birefringence_at_589_nm": 0.035, "abbe_number": 48, "onset_of_direct_absorption_at_1_per_μm_eV": 5.72, "onset_above_band_gap_eV": 0.19, "onset_of_direct_absorption_at_10_per_μm_eV": 6.57, "direct_absorption_at_589_nm_per_μm": 0, "efficiency_of_an_ideal_solar_cell_0.5_μm_thick_by_direct_absorption_percent": 0.0}, "structure": {"cell": {"a": 6.873, "b": 7.033, "c": 7.061, "alpha": 64.32, "beta": 87.54, "gamma": 88.57}, "sites": [["Pr", "1a", 0, 0, 0], ["Pr", "1a", 0.0545, 0.5121, 0.4806], ["Pr", "1a", 0.2952, 0.9842, 0.4868], ["Pr", "1a", 0.5652, 0.4233, 0.8423], ["Ge", "1a", 0.1012, 0.4761, 0.9654], ["Ge", "1a", 0.4607, 0.8634, 0.0332], ["Ge", "1a", 0.5637, 0.4216, 0.3457], ["Ge", "1a", 0.7979, 0.9929, 0.5012], ["O", "1a", 0.0118, 0.6105, 0.107], ["O", "1a", 0.2412, 0.6087, 0.7271], ["O", "1a", 0.2447, 0.2481, 0.0947], ["O", "1a", 0.291, 0.9587, 0.84], ["O", "1a", 0.324, 0.7966, 0.2687], ["O", "1a", 0.3434, 0.3298, 0.4769], ["O", "1a", 0.5509, 0.6031, 0.0771], ["O", "1a", 0.6164, 0.8215, 0.6488], ["O", "1a", 0.6485, 0.0417, 0.976], ["O", "1a", 0.6587, 0.2029, 0.3032], ["O", "1a", 0.7038, 0.4923, 0.4986], ["O", "1a", 0.9158, 0.3825, 0.8596], ["O", "1a", 0.9612, 0.8838, 0.3755], ["O", "1a", 0.9653, 0.1045, 0.6057]], "relaxed_in": "r²SCAN", "starting_structure": "a calculated one from the Open Quantum Materials Database"}, "ground_state": {"method": "r²SCAN", "program": "our DFT code", "energy_above_hull_meV_per_atom": 0, "magnetic_order_without_4f_moments": "none"}, "notes_on_the_results": {"notes": ["Every transition is moved up by 1.09 eV, which makes the least direct gap 5.57 eV, as in HSE06. The band gap in HSE06 is 5.54 eV, and without phonons nothing is absorbed between the two.", "The transition across r²SCAN's least direct gap, at Γ, is weak: its Kane energy 2|p|²/m is 0.46 eV, as a mean over polarisations. The first transition at that point whose mean Kane energy is 1 eV or more lies 0.12 eV higher.", "Some polarisation reaches 1 per μm at 5.69 eV, and at 5.78 eV all of them do, a spread of 0.09 eV. The first polarisation lies at 38° from c and the last at 45° from a, 38° apart.", "Up to 13 eV, the mean ε₂, smoothed by 0.1 eV, has peaks of 4.9 at 8.6 eV and 4.6 at 10.9 eV.", "The onsets share the error of HSE06's gap. In our tests on crystals other than halides to which it gave 4 to 6 eV, HSE06 missed 14 measured band gaps by 0.4 eV on average, nearly always too narrow, and 28 edges of absorption by as much, either way.", "The remaining notes are on the crystal's structure and ground state.", "Learned potentials relaxed some other structures of this formula and put them higher, and DFT didn't calculate them, so one may still be lower."]}, "run_times": {"this_property": ["Our DFT code, HSE06 single point with band energies (22 atoms, 3×3×3 k-mesh, bands at 8 k-points): 3.1 min on 16 vCPUs (AMD EPYC).", "Our DFT code, r²SCAN single point with independent-particle optics (22 atoms, 4×4×4 k-mesh, 178 bands, k·p interpolation between the k-points): 40 s on 16 vCPUs (AMD EPYC).", "Our DFT code, r²SCAN single point with independent-particle optics (22 atoms, 4×4×4 k-mesh, 1 k-point for the optics, 59 empty bands): 16 s on 16 vCPUs (AMD EPYC).", "Together these used 65 vCPU-minutes."]}}